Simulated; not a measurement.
{"formula": "BaNbF6", "space_group": "C2/m", "property": "magnetic ground state among collinear orders", "method": {"name": "r²SCAN", "program": "dft", "known_error": "On insulators without a U in our tests, it told rightly whether a magnet has a net moment or is an antiferromagnet in 124 of 135, missed measured ordered moments by 0.4 μB on average, and gave an order to 9 of 22 that really have none. Its competing phases and elements may have used one too. Put on one zero, their energies agreed within 0.13 meV per atom in nine of ten, but about one magnetic run in fifty ended in another state."}, "notes": ["The moments are spins alone, and a site's is that within a sphere whose radius is about 0.4 of its atom's shortest bond. That holds only a third to three quarters of a 4d or 5d ion's spin."], "caution": "Some of these results are doubtful; see the notes after them.", "structure": {"cell": {"a": 6.718, "b": 7.646, "c": 4.822, "beta": 100.92}, "sites": [["Ba", "2a", 0, 0, 0], ["Nb", "2d", 0, 0.5, 0.5], ["F", "4i", 0.2131, 0, 0.5624], ["F", "8j", 0.1041, 0.317, 0.7775]], "relaxed_in": "r²SCAN", "starting_structure": "a calculated one from the Open Quantum Materials Database"}, "values": {"magnetic_order": "ferromagnetic", "kind_of_order_is_decided_in_this_method": false, "net_moment_μB_per_formula_unit": 1.0, "magnetisation_T": 0.096, "site_moments_μB": {"Nb": 0.48}, "list_of_orders": [{"order": "spins opposed in all of the Nb–Nb pairs at 4.82 Å and none at 5.09 Å", "energy_meV_per_magnetic_atom": -0.2}, {"order": "spins opposed in all of the Nb–Nb pairs at 4.82 Å and half at 5.09 Å", "energy_meV_per_magnetic_atom": -0.2}, {"order": "spins opposed in all of the Nb–Nb pairs at 4.82 Å and all at 5.09 Å", "energy_meV_per_magnetic_atom": -0.2}, {"order": "spins opposed in half of the Nb–Nb pairs at 4.82 Å and half at 5.09 Å", "energy_meV_per_magnetic_atom": -0.1}, {"order": "parallel spins", "energy_meV_per_magnetic_atom": 0}]}, "ground_state": {"method": "r²SCAN", "program": "dft", "energy_above_hull_meV_per_atom": 39}, "notes_on_the_results": {"notes": ["By their coarse meshes of k-points, the list's energies can be several meV off.", "The lowest orders that were compared lie within 1 meV per magnetic atom of each other, so in this method the crystal would order only below about 10 K, if at all, unless other pairs of spins couple more strongly.", "The magnetic order is undecided, since the lowest states are too close to rank with confidence. One of them has opposed spins and no net moment, and the values are for another.", "No state is clearly lower than this one, of those found from eight collinear starts. The list's distances and energies, per Nb, are from rougher runs with fewer k-points, on the structure relaxed from parallel spins. With the full k-points, and relaxed only where that promised a gain, the best other state lies 0.2 meV per Nb lower. That is so slight that parallel spins are shown by convention. The gap depends on the order: in r²SCAN and on the same k-points, another state, with opposed spins and no net moment, has a gap that is 0.09 eV wider. The list leaves out further states, from 0.0 up.", "Without a U, the gap in r²SCAN of a compound with moments on an open d shell can be several times too narrow."]}}